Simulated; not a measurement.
{"formula": "CsMgInCl6", "space_group": "P312", "property": "Bader charges", "method": {"name": "r²SCAN+rVV10, with Bader's analysis of the density", "program": "our DFT code", "known_error": "In our tests on over 100 crystals, our DFT code's and VASP's mean charges of an element differed by 0.01 e in the median, and by about 0.3 e at most, in perchlorates, where our DFT code's match a calculation with all the electrons."}, "notes": ["A Bader charge is not an oxidation state: in a salt it's usually smaller, and in an alloy it also counts how the atoms share the space.", "Our own script averages the atoms' charges, and gives any maximum of the density on a bond between two like atoms of a non-metal or metalloid to those atoms.", "The remaining notes are on the crystal's structure and ground state.", "The gap of a halide in r²SCAN+rVV10 is typically 25 to 35% too narrow, by our tests."], "values": {"mean_charges_e": {"Cs": 0.9, "Mg": 1.74, "In": 1.76, "Cl": -0.73}, "mean_basin_volumes_Å3": {"Cs": 38.7, "Mg": 5.5, "In": 13.5, "Cl": 32.6}}, "structure": {"cell": {"a": 6.494, "c": 7.792}, "sites": [["Cs", "1a", 0, 0, 0], ["Mg", "1d", "1/3", "2/3", 0.5], ["In", "1f", "2/3", "1/3", 0.5], ["Cl", "6l", 0.0029, 0.3693, 0.6848]], "relaxed_in": "r²SCAN+rVV10", "starting_structure": "a calculated one from the Alexandria database"}, "ground_state": {"method": "r²SCAN+rVV10", "program": "our DFT code", "energy_above_hull_meV_per_atom": 28, "magnetic_order": "none"}, "notes_on_the_results": {"notes": ["The basins leave out 11% of the cell, where the density is under 0.001 electrons per bohr³."]}, "run_times": {"this_property": ["Our DFT code, r²SCAN+rVV10 single point with Bader charges (9 atoms, 150 k-points): 23 s on 4 vCPUs (Intel Xeon)."]}}